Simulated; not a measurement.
{"formula": "SrEuVO2Br2", "space_group": "I4mm", "property": "Bader charges", "method": {"name": "r²SCAN+U (U = 1 eV on V), with Bader's analysis of the density", "program": "our DFT code", "known_error": "In our tests on over 100 crystals, our DFT code's and VASP's mean charges of an element differed by 0.01 e in the median, and by about 0.3 e at most, in perchlorates, where our DFT code's match a calculation with all the electrons."}, "notes": ["A Bader charge is not an oxidation state: in a salt it's usually smaller, and in an alloy it also counts how the atoms share the space.", "Our own script averages the atoms' charges, and gives any maximum of the density on a bond between two like atoms of a non-metal or metalloid to those atoms.", "The remaining notes are on the crystal's structure and ground state.", "r²SCAN can make the volume of a compound of divalent Eu 5% too small.", "r²SCAN puts europium's filled 4f states too high, so the real gap may be much wider than r²SCAN's.", "r²SCAN+U can choose the wrong magnetic order, or give one to a crystal that really has none."], "caution": "The crystal's structure or ground state is in some doubt; see the notes after the results.", "structure": {"cell": {"a": 4.167, "c": 16.037}, "sites": [["Sr", "2a", 0, 0, 0], ["Eu", "2a", 0, 0, 0.1964], ["V", "2a", 0, 0, 0.6], ["O", "4b", 0, 0.5, 0.0995], ["Br", "2a", 0, 0, 0.4241], ["Br", "2a", 0, 0, 0.773]], "relaxed_in": "r²SCAN+U (U = 1 eV on V)", "starting_structure": "a calculated one from the Open Quantum Materials Database"}, "values": {"mean_charges_e": {"Sr": 1.56, "Eu": 1.52, "V": 1.44, "O": -1.46, "Br": -0.8}, "mean_basin_volumes_Å3": {"Sr": 17.2, "Eu": 18.8, "V": 10.2, "O": 13.0, "Br": 33.5}}, "ground_state": {"method": "r²SCAN+U", "program": "our DFT code", "energy_above_hull_meV_per_atom": 102, "magnetic_order": "ferrimagnetic", "kind_of_order_is_decided_in_this_method": false}, "notes_on_the_results": {"notes": ["The remaining notes are on the crystal's structure and ground state.", "The lowest calculated mixture of competing phases rests on the fitted energy of V, with which that metal's compounds are usually off by 0.1 eV for each of its atoms, and seldom by over 0.3. Alloys and other metal-rich compounds of V are left out in r²SCAN+U, and one of them might lower the mixture.", "Going by its formulas, the lowest mixture of competing phases holds more trivalent Eu than the crystal does. r²SCAN binds that ion too weakly, and so puts the crystal too low against that mixture.", "The magnetic order is undecided, since the lowest states are too close to rank with confidence.", "The gap depends on the order: in r²SCAN+U and on the same k-points, another state, with opposed spins and no net moment, has a gap that is 0.14 eV wider.", "The magnetic order is in doubt, since the runs that ranked the orders may have filled the orbitals differently."]}, "run_times": {"this_property": ["Our DFT code, r²SCAN+U single point with Bader charges (28 atoms, 144 k-points, spin-polarised): 9.8 min on 16 vCPUs (Intel Xeon)."]}}